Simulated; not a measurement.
{"formula": "Sr4Al6O12(SO4)", "space_group": "I-43m", "property": "effective masses", "method": {"name": "r²SCAN without spin–orbit coupling or phonons, as the bare bands' conductivity masses, averaged over each edge's carriers at 300 K", "program": "The DFT code and BoltzTraP2 26.3.1", "known_error": "We have no test on bands as narrow as its holes', whose masses depend strongly on the functional, and whose real carriers often hop as small polarons, while in our tests the electrons' masses of 12 semiconductors were 8% off HSE06's."}, "notes": ["The distance to the next band is the least at one k-point, among the states within 0.1 eV of the edge.", "Coordinates of k are in the reciprocal axes of the conventional cell.", "The remaining notes are on the crystal's structure and ground state.", "A real form can lie above another if it is made at high pressure or temperature. DFT can also misrank two forms, as r²SCAN puts rutile above anatase, and hcp Co above bcc.", "The gap in r²SCAN is typically 20 to 30% too narrow, by our tests."], "caution": "The crystal's structure or ground state is in some doubt; see the notes after the results.", "structure": {"cell": {"a": 9.331}, "sites": [["Sr", "8c", 0.1966, 0.1966, 0.1966], ["Al", "12d", 0.25, 0.5, 0], ["S", "2a", 0, 0, 0], ["O", "8c", 0.4081, 0.4081, 0.4081], ["O", "24g", 0.153, 0.153, 0.454]], "relaxed_in": "r²SCAN", "starting_structure": "a calculated one from the Open Quantum Materials Database"}, "values": {"electron_mass_mₑ": 0.48, "electron_density_of_states_mass_mₑ": 0.47, "effective_density_of_conduction_states_at_300_K_per_cm3": 8.2e+18, "conduction_bottom_at": "Γ", "distance_to_the_next_conduction_band_eV": 2.08, "hole_mass_mₑ": 21, "hole_density_of_states_mass_mₑ": 26, "effective_density_of_valence_states_at_300_K_per_cm3": 3.3e+21, "valence_top_at": "near k = (0.4, 0, 0)", "distance_to_the_next_valence_band_eV": 0.0}, "ground_state": {"method": "r²SCAN", "program": "dft", "energy_above_hull_meV_per_atom": 23, "magnetic_order": "none"}, "notes_on_the_results": {"notes": ["The valence band comes within 0.02 eV of its top at Γ too.", "The remaining notes are on the crystal's structure and ground state.", "The crystal lies 23 meV per atom above another structure of this formula, in space group Aem2."]}, "run_times": {"this_property": ["r²SCAN single point with band energies, 2 runs (27 atoms, 3×3×3 k-mesh): 16 s (bands at 8 k-points) and 20 s (bands at 10 k-points) on 4 vCPUs (AMD EPYC).", "r²SCAN single point with band energies, 2 runs (27 atoms, 3×3×3 k-mesh): 19 s (bands at 51 k-points) and 23 s (bands at 65 k-points) on 16 vCPUs (AMD EPYC).", "BoltzTraP2, band interpolation and Boltzmann transport (27 atoms, 8 bands, 106 irreducible k-points): 6 s on 4 vCPUs (AMD EPYC).", "r²SCAN single point with band energies, 2 runs (27 atoms, 3×3×3 k-mesh, bands at 320 k-points): 42 to 62 s each on 16 vCPUs (AMD EPYC).", "Together these used 42 vCPU-minutes."]}}